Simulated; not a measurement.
{"formula": "MnAl", "space_group": "Pmma", "property": "magnetic ground state among collinear orders", "method": {"name": "r²SCAN", "program": "dft", "known_error": "On metals of V to Ni other than oxides and halides in our tests, it told rightly whether a magnet has a net moment or is an antiferromagnet in 82 of 96, made strong magnets' net moments 14% too large on average, and gave moments to 13 of 22 that have no magnetic order. Its competing phases and elements may have used one too. Put on one zero, their energies agreed within 0.13 meV per atom in nine of ten, but about one magnetic run in fifty ended in another state."}, "notes": ["The moments are spins alone, and a site's is that within a sphere whose radius is about 0.4 of its atom's shortest bond.", "A label such as Mn1 counts that element's sites, in the structure's order.", "r²SCAN can give a metal moments that are too large, or that the real one lacks, and can choose the wrong order.", "r²SCAN's large moments on Mn made several metals' volumes over 5% too large in our tests."], "caution": "Some of these results are doubtful; see the notes after them.", "structure": {"cell": {"a": 13.201, "b": 2.786, "c": 4.554}, "sites": [["Mn", "2e", 0.25, 0, 0.0574], ["Mn", "4i", 0.0821, 0, 0.6861], ["Al", "2f", 0.25, 0.5, 0.5624], ["Al", "4j", 0.0836, 0.5, 0.1872]], "relaxed_in": "r²SCAN", "starting_structure": "a calculated one from the Alexandria database"}, "values": {"magnetic_order": "antiferromagnetic", "kind_of_order_is_decided_in_this_method": true, "net_moment_μB_per_formula_unit": 0.0, "site_moments_μB": {"Mn1": [3.27, -3.27], "Mn2": [3.18, -3.18], "Al1": [0.07, -0.07]}, "list_of_orders": [{"order": "the ground state's order (spins opposed in none of the Mn2–Mn2 pairs at 2.68 Å, none of the Mn1–Mn2 pairs at 2.75 Å, all of the Mn2–Mn2 pairs at 3.61 Å and all of the Mn1–Mn1 pairs at 6.55 Å)", "energy_meV_per_magnetic_atom": -27}, {"order": "parallel spins", "energy_meV_per_magnetic_atom": 0}, {"order": "spins opposed in none of the Mn2–Mn2 pairs at 2.68 Å, half of the Mn1–Mn2 pairs at 2.75 Å, none of the Mn2–Mn2 pairs at 3.61 Å and all of the Mn1–Mn1 pairs at 6.55 Å", "energy_meV_per_magnetic_atom": 49}, {"order": "spins opposed in all of the Mn2–Mn2 pairs at 2.68 Å, none of the Mn1–Mn2 pairs at 2.75 Å, all of the Mn2–Mn2 pairs at 3.61 Å and all of the Mn1–Mn1 pairs at 6.55 Å", "energy_meV_per_magnetic_atom": 56}]}, "ground_state": {"method": "r²SCAN", "program": "dft", "energy_above_hull_meV_per_atom": 11}, "notes_on_the_results": {"notes": ["By their coarse meshes of k-points, the list's energies can be several meV off.", "The crystal lies 11 meV per atom above another structure of this formula, one from the Materials Project in space group P4/mmm.", "Spins are parallel out to 2.79 Å, and opposed in all of the Mn2–Mn2 pairs at 3.59 Å and in all of the Mn1–Mn2 pairs at 3.62 Å.", "This is the lowest state found from 27 collinear starts. The list's distances and energies, per Mn, are from rougher runs with fewer k-points, on the structure relaxed from parallel spins. With the two compared states relaxed and with the full k-points, this state lies 43 meV per Mn below parallel spins. The list leaves out further states, from +53 up."]}}